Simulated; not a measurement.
{"formula": "YSc2Pd4Ga", "space_group": "R-3m", "property": "relaxed structure and formation energy", "method": {"name": "r²SCAN", "program": "dft", "known_error": "On alloys and other crystals with few anions or none in our tests, it missed measured formation enthalpies by 0.05 eV per atom and volumes by 1.5% on average. Its competing phases and elements may have used any of our builds. Put on one zero, their energies agreed within 0.13 meV per atom in nine of ten, but about one magnetic run in fifty ended in another state."}, "notes": ["A learned potential took the relaxation's first steps, and DFT finished it. No distortion of lower symmetry was looked for, except any that an order of spins or orbitals brings, so the crystal may be unstable against one.", "The hull is built from a list of measured and predicted phases of these elements, in the same method. Most of those were relaxed by a learned potential and then loosely by DFT, which in a few left the potential's cell as it was.", "In our tests the cohesive energies of 22 transition metals missed by 0.4 eV per atom on average, and a compound carries its elements' errors in proportion.", "The states at the Fermi level are averaged over about 0.1 eV.", "A label such as Pd1 counts that element's sites, in the structure's order.", "Our list of phases has no other structure of this formula, so none was compared."], "structure": {"cell": {"a": 4.595, "c": 23.765}, "sites": [["Y", "3a", 0, 0, 0], ["Sc", "6c", 0, 0, 0.2409], ["Pd", "6c", 0, 0, 0.1271], ["Pd", "6c", 0, 0, 0.393], ["Ga", "3b", 0, 0, 0.5]], "relaxed_in": "r²SCAN", "before_relaxation": {"source": "a calculated one from the Alexandria database", "space_group": "R-3m", "cell": {"a": 4.633, "c": 23.722}, "sites": [["Y", "3a", 0, 0, 0], ["Sc", "6c", 0, 0, 0.2421], ["Pd", "6c", 0, 0, 0.1268], ["Pd", "6c", 0, 0, 0.3905], ["Ga", "3b", 0, 0, 0.5]]}}, "values": {"formation_energy_eV_per_atom": -0.849, "energy_above_hull_meV_per_atom": 78, "cohesive_energy_eV_per_atom": 4.78, "band_gap_eV": 0.0, "states_at_fermi_level_per_eV_per_atom": 0.55, "unenhanced_sommerfeld_coefficient_mJ_per_K2_per_mol_of_atoms": 1.3, "density_g_per_cm3": 7.73, "volume_Å3_per_atom": 18.11, "magnetic_order": "none", "dimensions_of_bonding": 3, "is_polar": false, "nearest_neighbours_Å": {"Pd–Ga": 2.54, "Sc–Pd": 2.71, "Y–Pd": 3.01}, "neighbours": {"Y": "8 Pd (6 at 3.01 and 2 at 3.02 Å) and 6 Sc at 3.44 Å", "Sc": "7 Pd (1 at 2.71, 3 at 2.76 and 3 at 2.78 Å), 3 Ga at 3.19 Å and 3 Y at 3.44 Å", "Pd1": "4 Sc (1 at 2.71 and 3 at 2.78 Å), 3 Ga at 2.81 Å, 1 Y at 3.02 Å and 3 Pd at 3.10 Å", "Pd2": "1 Ga at 2.54 Å, 3 Sc at 2.76 Å, 3 Y at 3.01 Å and 3 Pd at 3.10 Å", "Ga": "8 Pd (2 at 2.54 and 6 at 2.81 Å) and 6 Sc at 3.19 Å"}, "lowest_mixture_of_other_formulas": [{"formula": "YPdGa", "space_group": "Pnma", "share_of_atoms": 0.375, "formation_energy_eV_per_atom": -0.944, "structure_is_from": "the Materials Project"}, {"formula": "Sc3Pd5", "space_group": "Cmcm", "share_of_atoms": 0.333, "formation_energy_eV_per_atom": -0.917, "structure_is_from": "OQMD"}, {"formula": "Sc3Pd4", "space_group": "R-3", "share_of_atoms": 0.292, "formation_energy_eV_per_atom": -0.918, "structure_is_by_analogy": true}], "energy_above_that_mixture_meV_per_atom": 78}, "notes_on_the_results": {"notes": ["The formation energy is relative to hcp Y (ferromagnetic in r²SCAN, unlike the real metal; the moments lower that metal by about 40 meV per Y atom), hcp Sc (ferromagnetic in r²SCAN, unlike the real metal; the moments lower that metal by about 40 meV per Sc atom), fcc Pd (ferromagnetic in r²SCAN, unlike the real metal; the moments lower that metal by about 10 meV per Pd atom) and α-Ga.", "No lower state came from starting with parallel or opposed spins."]}, "run_times": {"relaxation_and_ground_state": ["The learned potential PET-MAD, first guess at the structure, which DFT may not use (8 atoms): 11 s on 4 vCPUs (Intel Xeon).", "r²SCAN single point, 9 runs: from 7 s (8 atoms, 256 k-points, light settings) to 32 s (16 atoms, 128 k-points, spin-polarised, light settings) on 4 vCPUs (AMD EPYC), summing to 2.2 min.", "r²SCAN single point, 2 runs (16 atoms, 128 k-points, spin-polarised, light settings): 13 to 18 s each on 16 vCPUs.", "r²SCAN relaxation (8 atoms, 256 k-points, 7 steps): 20 s on 4 vCPUs (AMD EPYC).", "r²SCAN single point with band energies (8 atoms, 392 k-points, bands at 154 k-points): 10 s on 16 vCPUs (AMD EPYC).", "Together these used 22 vCPU-minutes."]}}